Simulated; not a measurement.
{"formula": "VAgZn2", "space_group": "P4/mmm", "property": "relaxed structure and formation energy", "method": {"name": "r²SCAN", "program": "dft", "known_error": "On magnetic metals in our tests, it missed measured formation enthalpies by 0.08 eV per atom and volumes by 2% on average. Its competing phases and elements may have used any of our builds. Put on one zero, their energies agreed within 0.13 meV per atom in nine of ten, but about one magnetic run in fifty ended in another state."}, "notes": ["A learned potential took the relaxation's first steps, and DFT finished it. No distortion of lower symmetry was looked for, except any that an order of spins or orbitals brings, so the crystal may be unstable against one.", "In our tests the cohesive energies of 22 transition metals missed by 0.4 eV per atom on average, and a compound carries its elements' errors in proportion.", "The states at the Fermi level are averaged over about 0.1 eV.", "The formation energy is relative to bcc V, fcc Ag and hcp Zn.", "Our list of phases has no other structure of this formula, so none was compared."], "caution": "Some of these results are doubtful; see the notes after them.", "values": {"formation_energy_eV_per_atom": -0.062, "energy_above_hull_meV_per_atom": 38, "cohesive_energy_eV_per_atom": 2.68, "band_gap_eV": 0.0, "states_at_fermi_level_per_eV_per_atom": 0.32, "unenhanced_sommerfeld_coefficient_mJ_per_K2_per_mol_of_atoms": 0.75, "density_g_per_cm3": 8.12, "volume_Å3_per_atom": 14.8, "magnetic_order": "antiferromagnetic", "kind_of_order_is_decided_in_this_method": true, "net_moment_μB_per_formula_unit": 0.0, "dimensions_of_bonding": 3, "is_polar": false, "nearest_neighbours_Å": {"V–Zn": 2.73, "Ag–Ag": 2.74}, "neighbours": {"V": "8 Zn at 2.73 Å and 4 V at 2.74 Å [cuboctahedron]", "Ag": "4 Ag at 2.74 Å and 8 Zn at 2.80 Å [cuboctahedron]", "Zn": "4 V at 2.73 Å, 4 Zn at 2.74 Å and 4 Ag at 2.80 Å [cuboctahedron]"}, "shortest_distances_of_other_pairs_Å": {"V–Ag": 3.94}, "lowest_mixture_of_other_formulas": [{"formula": "V2Zn3", "space_group": "I4/mmm", "share_of_atoms": 0.625, "formation_energy_eV_per_atom": -0.134, "structure_is_from": "Alexandria"}, {"formula": "Ag2Zn", "space_group": "P-62m", "share_of_atoms": 0.375, "formation_energy_eV_per_atom": -0.042, "structure_is_from": "Alexandria"}], "energy_above_that_mixture_meV_per_atom": 38}, "structure": {"cell": {"a": 2.743, "c": 7.872}, "sites": [["V", "1a", 0, 0, 0], ["Ag", "1b", 0, 0, 0.5], ["Zn", "2h", 0.5, 0.5, 0.2435]], "relaxed_in": "r²SCAN", "before_relaxation": {"source": "a calculated one from the Alexandria database", "space_group": "P4/mmm", "cell": {"a": 2.751, "c": 7.897}, "sites": [["V", "1a", 0, 0, 0], ["Ag", "1b", 0, 0, 0.5], ["Zn", "2h", 0.5, 0.5, 0.2389]]}}, "notes_on_the_results": {"notes": ["The hull is built from a list of measured and predicted phases of these elements, in the same method. Most of those were relaxed by a learned potential and then loosely by DFT, which in a few left the potential's cell as it was. Where a further search of such a phase's structure and magnetic order ended lower and lowers the hull, that result counts.", "Only some starts reach its moments, and DFT often gives such a metal moments that the real one lacks, so this one's may not be real.", "In its magnetic order, a distortion shifts atoms by up to 0.03 Å, which is averaged out in the structure that is given."]}, "run_times": {"relaxation_and_ground_state": ["The learned potential PET-OMat, first guess at the structure, which DFT may not use (4 atoms): 7 s on 4 vCPUs (Intel Xeon).", "r²SCAN single point, 16 runs: from 4 s (4 atoms, 600 k-points, light settings) to 23 s (8 atoms, 400 k-points, spin-polarised, light settings) on 4 vCPUs (AMD EPYC), summing to 3.1 min.", "r²SCAN single point, 3 runs (spin-polarised): from 12 s (8 atoms, 2,304 k-points) to 45 s (16 atoms, 1,152 k-points) on 16 vCPUs (AMD EPYC), summing to 69 s.", "r²SCAN relaxation, 4 runs (4 atoms, 600 k-points, spin-polarised, 6 steps): 19 to 34 s each on 4 vCPUs (AMD EPYC), summing to 1.8 min.", "r²SCAN relaxation, 6 runs: from 7 s (8 atoms, 384 k-points, spin-polarised, 6 steps) to 23 s (8 atoms, 2,304 k-points, spin-polarised, 4 steps) on 16 vCPUs (AMD EPYC), summing to 94 s.", "r²SCAN single point with band energies (16 atoms, 1,152 k-points, bands at 119 k-points, spin-polarised): 38 s on 16 vCPUs (AMD EPYC).", "Together these used 73 vCPU-minutes."]}}